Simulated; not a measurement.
{"formula": "V2Pd2Pt", "space_group": "Cmmm", "property": "Bader charges", "method": {"name": "r²SCAN, with Bader's analysis of the density", "program": "our DFT code", "known_error": "In our tests on over 100 crystals, our DFT code's and VASP's mean charges of an element differed by 0.01 e in the median, and by about 0.3 e at most, in perchlorates, where our DFT code's match a calculation with all the electrons."}, "notes": ["A Bader charge is not an oxidation state: in a salt it's usually smaller, and in an alloy it also counts how the atoms share the space.", "Our own script averages the atoms' charges, and gives any maximum of the density on a bond between two like atoms of a non-metal or metalloid to those atoms.", "Electrons between the atoms, as in an electride, count as an atom's unless the density has a maximum there.", "The values leave out spin–orbit coupling.", "The remaining notes are on the crystal's structure and ground state.", "r²SCAN can give a metal moments that are too large, or that the real one lacks, and can choose the wrong order."], "values": {"mean_charges_e": {"V": 1.09, "Pd": -0.53, "Pt": -1.12}, "mean_basin_volumes_Å3": {"V": 10.0, "Pd": 17.4, "Pt": 18.7}}, "structure": {"cell": {"a": 2.717, "b": 19.897, "c": 2.719}, "sites": [["V", "4i", 0, 0.097, 0], ["Pd", "4j", 0, 0.3106, 0.5], ["Pt", "2c", 0.5, 0, 0.5]], "relaxed_in": "r²SCAN", "starting_structure": "a calculated one from the Alexandria database"}, "ground_state": {"method": "r²SCAN", "program": "our DFT code", "energy_above_hull_meV_per_atom": 90, "magnetic_order": "antiferromagnetic"}, "run_times": {"this_property": ["Our DFT code, r²SCAN single point with Bader charges (10 atoms, 800 k-points, spin-polarised): 57 s on 16 vCPUs (AMD EPYC)."]}}